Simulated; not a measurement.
{"formula": "AgZn2F6", "space_group": "C2/m", "property": "phonon spectrum", "method": {"name": "harmonic phonons by finite displacements in r²SCAN", "program": "Our DFT code for the forces and phonopy 4.13 for the interpolation, with our own scripts for the force constants and sums", "known_error": "In our tests of r²SCAN, 11 of 136 crystals with a measured structure had an imaginary mode, and in 7 crystals whose lowest mode was at 20i to 73i cm⁻¹, VASP's lay within 9 cm⁻¹ of it."}, "notes": ["The force constants are from frozen waves at 6 distinct wavevectors, on a superlattice that is at least 9 Å across.", "The LO–TO splitting is from Born charges and ε∞ found by perturbation theory in our DFT code with PBEsol+U, on the crystal as relaxed in PBEsol+U, with a U of 5 eV on Ag, so the longitudinal modes and the highest frequency are less sure than the rest.", "The zone's boundary is listed only where a wave doubles the cell.", "The dispersion's lines are in the reciprocal axes of the conventional cell, and run from Γ up to the wave that doubles the primitive cell. A point with * is interpolated, which is least sure for the lowest branches, and can make a real mode imaginary. At ζ = 0 the longitudinal modes have their shift for that direction. On a superlattice under 10 Å across, a low mode with * can be off by half or more, as one was in our test of HfVGe.", "A negative frequency is an imaginary one.", "Wavevectors q are in the reciprocal axes of the conventional cell. After ≡ comes the shortest equivalent one.", "The remaining notes are on the crystal's structure and ground state.", "r²SCAN can choose the wrong magnetic order, or give one to a crystal that really has none."], "caution": "Some of these results are doubtful; see the notes after them.", "values": {"has_imaginary_modes": true, "most_imaginary_frequency_cm-1": -136, "most_imaginary_at": "q = (0, 0, 1/2)", "highest_frequency_cm-1": 481, "optical_frequencies_at_gamma_cm-1": [90, 116, 131, 144, 150, 164, 176, 199, 214, 215, 219, 232, 246, 272, 301, 322, 322, 331, 360, 373, 375, 398, 414, 457], "frequencies_at_zone_boundary_cm-1": {"q = (0, 0, 1/2)": [-136, 89, 98, 101, 103, 107, 120, 142, 148, 154, 193, 197, 206, 222, 222, 232, 257, 281, 312, 321, 349, 360, 390, 423, 424, 431, 477], "q = (1, 0, 0) ≡ (0, 1, 0)": [-112, 70, 78, 96, 105, 121, 127, 138, 150, 157, 187, 210, 212, 219, 227, 260, 268, 275, 326, 341, 347, 350, 381, 421, 428, 431, 450], "q = (1, 0, 1/2) ≡ (0, 1, 1/2)": [45, 75, 83, 88, 112, 133, 134, 136, 151, 181, 206, 210, 213, 230, 236, 241, 278, 322, 325, 326, 338, 368, 370, 379, 404, 450, 472], "q = (1/2, 1/2, 0)": [57, 75, 88, 93, 94, 123, 134, 152, 162, 164, 193, 199, 208, 222, 236, 239, 269, 274, 306, 332, 347, 365, 387, 408, 418, 441, 478], "q = (1/2, 1/2, 1/2)": [59, 74, 79, 99, 107, 121, 131, 132, 139, 148, 178, 206, 220, 232, 246, 248, 268, 305, 322, 327, 350, 366, 376, 389, 430, 431, 450]}, "dispersion_cm-1": {"(ζ, 0, 0)": {"ζ = 0": [0, 0, 0, 90, 117, 131, 144, 150, 164, 176, 205, 215, 219, 225, 232, 246, 272, 301, 322, 325, 331, 365, 375, 398, 414, 457, 457], "ζ = 1/2*": [51, 65, 82, 98, 102, 123, 132, 144, 159, 180, 189, 209, 216, 217, 227, 236, 245, 293, 309, 342, 343, 363, 396, 400, 411, 444, 479], "ζ = 1": [-112, 70, 78, 96, 105, 121, 127, 138, 150, 157, 187, 210, 212, 219, 227, 260, 268, 275, 326, 341, 347, 350, 381, 421, 428, 431, 450]}, "(0, ζ, 0)": {"ζ = 0": [0, 0, 0, 90, 116, 131, 144, 153, 164, 199, 200, 214, 215, 219, 232, 246, 272, 301, 322, 331, 360, 373, 375, 389, 414, 420, 457], "ζ = 1/2*": [-52, 41, 82, 89, 116, 120, 132, 141, 144, 181, 204, 206, 216, 226, 234, 250, 268, 273, 317, 334, 349, 373, 377, 414, 420, 424, 453], "ζ = 1": [-112, 70, 78, 96, 105, 121, 127, 138, 150, 157, 187, 210, 212, 219, 227, 260, 268, 275, 326, 341, 347, 350, 381, 421, 428, 431, 450]}, "(0, 0, ζ)": {"ζ = 0": [0, 0, 0, 90, 129, 131, 144, 150, 166, 176, 199, 215, 218, 219, 232, 246, 272, 301, 322, 331, 331, 367, 375, 398, 414, 446, 457], "ζ = 1/4*": [-63, 52, 68, 98, 103, 128, 134, 143, 157, 180, 194, 199, 209, 221, 231, 242, 252, 277, 313, 327, 344, 363, 394, 414, 419, 432, 470], "ζ = 1/2": [-136, 89, 98, 101, 103, 107, 120, 142, 148, 154, 193, 197, 206, 222, 222, 232, 257, 281, 312, 321, 349, 360, 390, 423, 424, 431, 477]}}, "density_of_states": {"bin_width_cm-1": 25, "percent_of_modes": [0, 2, 4, 7, 8, 8, 6, 5, 9, 9, 4, 3, 5, 6, 5, 6, 4, 4, 4, 1], "percent_imaginary": 1.1}, "mean_frequency_cm-1": null, "zero_point_energy_meV_per_atom": null, "vibrational_entropy_J_per_K_mol_atoms": null, "isochoric_heat_capacity_J_per_K_mol_atoms": null}, "structure": {"cell": {"a": 5.216, "b": 9.223, "c": 4.712, "beta": 93.6}, "sites": [["Ag", "2a", 0, 0, 0], ["Zn", "4h", 0, 0.3301, 0.5], ["F", "4i", 0.3361, 0, 0.2677], ["F", "8j", 0.1916, 0.1751, 0.7278]], "relaxed_in": "r²SCAN", "starting_structure": "a calculated one from the Alexandria database"}, "ground_state": {"method": "r²SCAN", "program": "our DFT code", "energy_above_hull_meV_per_atom": 44, "magnetic_order": "antiferromagnetic"}, "notes_on_the_results": {"notes": ["There are imaginary modes at 2 of the 6 wavevectors that were calculated. The lowest calculated mode is 136i cm⁻¹ at q = (0, 0, 1/2). It has 87% of its kinetic energy on F and 13% on Zn. F moves furthest. So the crystal would distort at 0 K, unless zero-point motion prevents it. Heat can make such a structure stable, which harmonic phonons can't show.", "The optical frequencies at Γ are without the shift of the longitudinal modes, which takes none above the highest.", "The sums over the modes don't count as values, since they need every mode to be real. With every imaginary mode, which is 1.1% of all, taken as a real one of the same size, the sums over the zone give a mean frequency of 238 cm⁻¹, a zero-point energy of 44.3 meV per atom, and at 298 K an entropy of 27.2 and a heat capacity of 21.9 J/(K·mol of atoms).", "The forces are those of its calculated antiferromagnetic order at 0 K.", "The remaining notes are on the crystal's structure and ground state.", "The crystal's relaxation began in space group P-31m with 9 atoms in the primitive cell, and didn't keep that symmetry.", "Against the structure on which the magnetic orders were first compared, the lowest one's relaxation strains the crystal by up to 3.6% and shifts atoms by up to 0.08 Å.", "Without a U, the gap in r²SCAN of a compound with moments on an open d shell can be several times too narrow."]}, "run_times": {"this_property": ["Our DFT code, r²SCAN single point, 74 runs (spin-polarised): from 27 s (18 atoms, 252 k-points) to 3.7 min (36 atoms, 126 k-points) on 16 vCPUs, summing to 2.0 h.", "Our DFT code, PBEsol+U single point, 4 runs (18 atoms, spin-polarised): from 8 s (24 k-points, light settings) to 14 s (45 k-points) on 4 vCPUs (Intel Xeon), summing to 43 s.", "Our DFT code, PBEsol+U single point, 2 runs (18 atoms, spin-polarised): 16 s (175 k-points) and 18 s (192 k-points) on 16 vCPUs (Intel Xeon).", "Our DFT code, PBEsol+U search for the lowest filling of the orbitals, 2 runs (18 atoms, 12 k-points, spin-polarised, light settings): 5 to 9 s each on 4 vCPUs (Intel Xeon).", "Our DFT code, PBEsol+U relaxation (18 atoms, 90 k-points, spin-polarised, 6 steps): 28 s on 16 vCPUs (Intel Xeon).", "Our DFT code, PBEsol+U single point with band energies, 3 runs (18 atoms, 175 k-points, spin-polarised): from 13 s (bands at 27 k-points) to 32 s (bands at 175 k-points) on 16 vCPUs (Intel Xeon), summing to 63 s.", "Our DFT code, PBEsol+U DFPT permittivity and Born charges with their ground state (18 atoms, 96 k-points, further k-points of its own for the field's response, spin-polarised): 55 s on 16 vCPUs (Intel Xeon).", "phonopy, phonon spectrum and thermal properties from given force constants (9 atoms): 3 s on 4 vCPUs (Intel Xeon).", "phonopy, phonon density of states from given force constants (9 atoms): 2 s on 4 vCPUs (Intel Xeon).", "phonopy, phonon dispersion from given force constants (9 atoms): 1 s on 4 vCPUs (Intel Xeon).", "Together these used 33 vCPU-hours."]}}